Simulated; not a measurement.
{"formula": "V3MoMn4", "space_group": "Pmmm", "property": "Bader charges", "method": {"name": "r²SCAN, with Bader's analysis of the density", "program": "our DFT code", "known_error": "In our tests on over 100 crystals, our DFT code's and VASP's mean charges of an element differed by 0.01 e in the median, and by about 0.3 e at most, in perchlorates, where our DFT code's match a calculation with all the electrons."}, "notes": ["Sites are numbered by element in the order of the structure's list, and are given only where an element's atoms differ by 0.05 e or more.", "A Bader charge is not an oxidation state: in a salt it's usually smaller, and in an alloy it also counts how the atoms share the space.", "Our own script averages the atoms' charges, and gives any maximum of the density on a bond between two like atoms of a non-metal or metalloid to those atoms.", "Electrons between the atoms, as in an electride, count as an atom's unless the density has a maximum there.", "The remaining notes are on the crystal's structure and ground state.", "r²SCAN can give a metal moments that are too large, or that the real one lacks, and can choose the wrong order.", "r²SCAN's large moments on V made several metals' volumes over 5% too large in our tests."], "values": {"mean_charges_e": {"V": 0.61, "Mo": -0.17, "Mn": -0.41}, "charges_of_unlike_sites_e": {"V1": 0.57, "V2": 0.63, "Mn1": -0.56, "Mn2": -0.26, "Mn3": -0.41}, "mean_basin_volumes_Å3": {"V": 11.8, "Mo": 16.8, "Mn": 14.3}}, "structure": {"cell": {"a": 2.979, "b": 4.275, "c": 8.572}, "sites": [["V", "1a", 0, 0, 0], ["V", "2r", 0, 0.5, 0.2479], ["Mo", "1c", 0, 0, 0.5], ["Mn", "1f", 0.5, 0.5, 0], ["Mn", "1h", 0.5, 0.5, 0.5], ["Mn", "2s", 0.5, 0, 0.2468]], "relaxed_in": "r²SCAN", "starting_structure": "a calculated one from the Alexandria database"}, "ground_state": {"method": "r²SCAN", "program": "our DFT code", "energy_above_hull_meV_per_atom": 71, "magnetic_order": "ferrimagnetic"}, "run_times": {"this_property": ["Our DFT code, r²SCAN single point with Bader charges (8 atoms, 768 k-points, spin-polarised): 59 s on 16 vCPUs (Intel Xeon)."]}}